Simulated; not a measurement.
{"formula": "Y4SnGeN2", "space_group": "P-6m2", "property": "vacancy", "of": {"defect": "Sn vacancy", "charge": 0}, "method": {"name": "r²SCAN supercell, relaxed in a fixed cell", "program": "dft", "known_error": "In 25 pure metals the vacancy's energy was 0.3 eV from the measured one on average and up to 1.1 eV off; no alloy or metallic compound was checked, and of magnetic compounds only two oxides, whose O vacancies were 0.3 and 0.9 eV too high."}, "notes": ["It is in a supercell of 56 atoms that repeats every 9.4 Å.", "Its cell was run without spin, so no moment was looked for.", "In the compound the chemical potential of Sn is at most its element's, and wherever it is lower, the vacancy costs less by as much.", "The values leave out spin–orbit coupling."], "caution": "Some of these results are doubtful; see the notes after them.", "structure": {"cell": {"a": 3.543, "c": 14.726}, "sites": [["Y", "2g", 0, 0, 0.3501], ["Y", "2h", "1/3", "2/3", 0.1698], ["Sn", "1a", 0, 0, 0], ["Ge", "1d", "1/3", "2/3", 0.5], ["N", "2i", "2/3", "1/3", 0.2582]], "relaxed_in": "r²SCAN", "starting_structure": "a calculated one from the Open Quantum Materials Database"}, "values": {"formation_energy_with_its_atom_put_in_its_element_eV": 2.35, "the_same_with_no_atom_moved_eV": 2.56, "element_as": "grey Sn (space group Fd-3m)", "change_of_net_moment_muB": null}, "ground_state": {"method": "r²SCAN", "program": "dft", "energy_above_hull_meV_per_atom": 144, "magnetic_order": "none"}, "notes_on_the_results": {"notes": ["Another defect let the crystal relax to a form that is 4 meV per atom lower, so the crystal may be unstable, though in a metal so small a gain may come from the sampling of k-points.", "Relaxing moves the nearest atoms: 6 Y by 0.02 Å outwards; 6 Sn by 0.05 to 0.27 Å inwards. The distances that shorten by 0.4 Å or more, to under 3.6 Å, are 3 Ge–Ge from 3.54 to 2.99 Å.", "One Ge lies 9.1 Å away, about as far as the supercell reaches, yet its bond to one Ge, which is 7.6 Å from the defect, goes from 3.54 to 3.41 Å. So the distortion may be that of the defect and its copies together, and a lone one's may differ. A learned potential (PET-OMat) finds the crystal itself ready to distort, which may be its own error, so DFT started from the undistorted crystal. Other minima weren't looked for, and one may be lower."]}, "run_times": {"this_property": ["The learned potential PET-OMat, relaxations of a supercell with a vacancy (55 atoms, 1 defect position): 60 s on 16 vCPUs (AMD EPYC).", "r²SCAN relaxation in a fixed cell, 2 runs (18 k-points, 7 steps): 44 s (56 atoms) and 61 s (55 atoms) on 16 vCPUs (Intel Xeon).", "r²SCAN single point, 2 runs (8 atoms): 10 s (126 k-points) and 42 s (1,008 k-points) on 4 vCPUs (Intel Xeon).", "r²SCAN single point, 2 runs (55 atoms): 14 s (18 k-points) and 89 s (144 k-points) on 16 vCPUs.", "Together these used 75 vCPU-minutes.", "Its runs, timed or not, include those on the perfect crystal, but not any shared ones behind its element's energy."]}}